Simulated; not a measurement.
{"formula": "FeAgSn4", "space_group": "I4/mcm", "property": "Mössbauer parameters", "of": {"nucleus": "119Sn"}, "method": {"name": "r²SCAN", "program": "dft", "known_error": "In our tests its isomer shifts missed 27 measured ones by 0.12 mm/s on average, and its splittings were typically a quarter off, and too large for tin(II)."}, "notes": ["The parameters are for atoms at rest. Velocities are for the γ ray of 23.87 keV. The splitting has the sign of eQVzz, for the excited level's tabulated quadrupole moment Q of −132 mb (Stone, IAEA, INDC(NDS)-0833, 2021).", "The hyperfine field rests on the calculated magnetic order, leaves out its orbital and dipolar parts, and isn't given as a value. At Sb in Pd₂MnSb it was 15% too large (Phys. Rev. C 13, OSTI 7362589).", "The isomer shift is against CaSnO₃ or SnO₂, from the density at the nucleus by a straight line that is fitted to the measured shifts of 27 sites. How well it ranks similar crystals hasn't been tested.", "Spin–orbit coupling is left out, which can move the gradients at and beside Sn. In our tests it moved some heavy elements' by next to nothing, and Bi's in Bi₂Se₃ by over half.", "The gradients are those of the magnetic state, whose order, uneven filling of the orbitals or slight distortion can give a site a gradient or an asymmetry that the structure's symmetry forbids.", "The remaining notes are on the crystal's structure and ground state.", "r²SCAN puts the magnetic metals Cr, Fe and Co too low in energy beside many of their compounds, so one that has been made can seem unstable, most of all where that element is among its competing phases. r²SCAN puts grey tin, the reference for Sn, about 0.1 eV per atom too far below white tin, the metal (against the real difference in Mehl et al., arXiv:2010.07168). So a metal's formation energy can be about 0.1 eV too high for each Sn atom, as our fit to measured intermetallics also finds, with a wide scatter. That changes its energy above the hull only where elemental Sn is a competing phase.", "r²SCAN can give a metal moments that are too large, or that the real one lacks, and can choose the wrong order."], "structure": {"cell": {"a": 6.677, "c": 11.676}, "sites": [["Fe", "4a", 0, 0, 0.25], ["Ag", "4c", 0, 0, 0], ["Sn", "16l", 0.1587, 0.6587, 0.1398]], "relaxed_in": "r²SCAN", "starting_structure": "a calculated one from the Alexandria database"}, "values": {"sites": {"Sn": {"isomer_shift_mm_per_s": 2.34, "quadrupole_splitting_mm_per_s": -0.78, "Vzz_1e21_V_per_m2": 8.85, "asymmetry": 0.6, "Vzz_axis": "at 77° to its shortest bond (to Fe)", "contact_hyperfine_field_T": null}}}, "ground_state": {"method": "r²SCAN", "program": "dft", "energy_above_hull_meV_per_atom": 176, "magnetic_order": "antiferromagnetic"}, "notes_on_the_results": {"notes": ["At Sn the calculation gives a contact hyperfine field of zero.", "By Löwdin's projections, Sn's valence shell holds 1.58 s and 2.65 p electrons, of which the p orbital along the axis of Vzz holds 0.81 electrons, and the two across it 0.92 each on average. These counts move charge from anions to cations, so they compare only between sites with like neighbours, and to about 0.03 electron. In our tests an imbalance of under 0.2 electron followed the gradient poorly. In a few test crystals an s electron was worth about +3.6 mm/s of shift, and a p electron −0.4."]}, "run_times": {"this_property": ["r²SCAN single point with electric field gradients, 2 runs (24 atoms, spin-polarised): 35 s (192 k-points) and 1.7 min (384 k-points) on 16 vCPUs.", "r²SCAN single point (24 atoms, 192 k-points, spin-polarised): 47 s on 16 vCPUs (AMD EPYC).", "Together these used 49 vCPU-minutes."]}}